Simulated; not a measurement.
{"formula": "Cu2HgSiSe2S2", "space_group": "Fmm2", "property": "surface energy and band edges", "of": {"face": "(1 1 1)", "terminations": ["half a plane of Hg, with S at 0.74 Å beneath it as cut", "half a plane of Hg, with Se at 0.74 Å beneath it as cut"]}, "method": {"name": "r²SCAN on a slab, with HSE06 for the band edges that are marked so", "program": "dft", "known_error": "We haven't tested such a face's values against measurement."}, "notes": ["The cut leaves half of one plane on each side, and a face that ends in a whole plane can have very different values.", "The cut breaks 3.0 Cu–S (2.29 Å), 3.0 Cu–Se (2.43 Å), 3.0 Hg–S (2.65 Å) and 3.0 Hg–Se (2.63 Å) bonds per nm², for the two new faces together.", "The slab's two sides differ, so its energy and stress are their means, and any pair of numbers is in the order of the terminations.", "The slab is bare and stoichiometric. A learned potential (PET-OMat) chose its cut and starting positions, from which r²SCAN relaxed it, with its middle held. A reconstruction may have been missed.", "The values leave out spin–orbit coupling.", "The remaining notes are on the crystal's structure and ground state.", "r²SCAN puts Cu's and Ag's filled d levels too high, so such a compound's gap is typically 0.6 to 1.1 eV too narrow, and can close."], "caution": "Some of these results are doubtful; see the notes after them.", "structure": {"cell": {"a": 7.92, "b": 7.962, "c": 10.574}, "sites": [["Cu", "8b", 0.25, 0.25, 0], ["Hg", "4a", 0, 0, 0.2376], ["Si", "4a", 0, 0, 0.7272], ["Se", "8c", 0, 0.2195, 0.8681], ["S", "8d", 0.2167, 0, 0.6043]], "relaxed_in": "r²SCAN", "starting_structure": "a calculated one from the Open Quantum Materials Database", "slab": {"atoms": 80, "thickness_A": 24.8, "surface_cell": {"a": 6.61, "b": 10.35, "gamma": 100.3}}}, "values": {"mean_surface_energy_J_per_m2": 0.4, "ionisation_energy_eV": null, "electron_affinity_eV": null, "mean_tensile_surface_stress_averaged_over_directions_N_per_m": -0.2, "outer_atoms_move_out_from_slab_middle_A": [{"Hg": -0.98}, {"Hg": -0.97}]}, "ground_state": {"method": "r²SCAN", "program": "dft", "energy_above_hull_meV_per_atom": 23, "magnetic_order": "none"}, "notes_on_the_results": {"notes": ["Once relaxed, the slab seems to have an electric field inside, which tilts its levels from one face to the other. So its levels are unreliable, and aren't given as values.", "Relaxing moves Hg atoms by up to 1.1 Å, so the values are of a face that has rearranged, and may no longer end as it was cut.", "Another cut of this face, which the learned potential puts about as low or lower, wasn't calculated to the end or failed a check."]}, "run_times": {"this_property": ["The learned potential PET-OMat, first guess at the structure, which DFT may not use (8 atoms): 13 s on 4 vCPUs (AMD EPYC).", "The learned potential PET-OMat, screening and relaxations of candidate slabs, 4 runs (at most 128 atoms): from 68 s (1 face) to 6.9 min (13 faces) on 16 vCPUs, summing to 11 min.", "r²SCAN single point, 26 runs: from 26 s (32 atoms, 25 k-points, cell with vacuum) to 10 min (80 atoms, 54 k-points, cell with vacuum) on 16 vCPUs (AMD EPYC), summing to 69 min.", "r²SCAN single point, 7 runs: from 33 s (8 atoms, 175 k-points) to 87 s (16 atoms, 132 k-points) on 4 vCPUs (AMD EPYC), summing to 6.3 min.", "r²SCAN relaxation in a fixed cell, 6 runs (cell with vacuum): from 44 s (32 atoms, 12 k-points, 5 steps) to 6.7 min (96 atoms, 8 k-points, 9 steps) on 16 vCPUs (AMD EPYC), summing to 20 min.", "r²SCAN single point with band energies, 3 runs (cell with vacuum): from 1.9 min (48 atoms, 20 k-points, bands at 16 k-points) to 8.2 min (80 atoms, 15 k-points, bands at 17 k-points) on 16 vCPUs (AMD EPYC), summing to 16 min.", "r²SCAN single point with band energies (8 atoms, 5×5×5 k-mesh, bands at 1 k-point): 21 s on 4 vCPUs (AMD EPYC).", "HSE06 single point with band energies (8 atoms, 5×5×5 k-mesh, bands at 2 k-points): 48 s on 16 vCPUs (AMD EPYC).", "HSE06 single point, 3 runs (cell with vacuum): from 16 min (32 atoms, 9 k-points) to 1.8 h (48 atoms, 6 k-points) on 16 vCPUs (AMD EPYC), summing to 3.3 h.", "Together these used 85 vCPU-hours.", "These runs were for 7 cuts of its faces together."]}}